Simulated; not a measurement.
{"formula": "Li7VN4", "space_group": "P4_2/nmc", "property": "Seebeck coefficient against doping and temperature", "of": {"carriers": "electrons"}, "method": {"name": "Boltzmann equation at a constant relaxation time, on r²SCAN's bands with spin–orbit coupling", "program": "The DFT code and BoltzTraP2 26.3.1", "known_error": "In our only tests with gaps over 1 eV in r²SCAN, on three oxides and TiCoSb, whose gaps reach 2.2 eV, it fell short of all 14 measured coefficients, typically by a third."}, "notes": ["BoltzTraP2 interpolated the bands from 55 k-points that symmetry leaves distinct, and misses further points near the edges by about 1 meV.", "Each mass is that of one parabolic band with as many electrons and the same conductivity or Seebeck coefficient.", "The values without an axis are for grains of all orientations side by side.", "While one sign of carrier conducts, the coefficient depends on how the relaxation time changes with energy, and not on its length. The second set of values has scattering in proportion to the density of states, which in doped crystals missed measurements by more, nearly always falling short, and sometimes had the wrong sign.", "The highest power factor is sought among the dopings of 10¹⁷ to 10²¹ per cm³ that give the coefficient the carriers' own sign, and leave the Fermi level within 0.5 eV of the gap.", "Doping only moves the Fermi level in the static crystal's bands, which is crude at 10²¹ per cm³. Phonon drag and polarons are left out, and whether the crystal can be so doped or so heated isn't calculated.", "The remaining notes are on the crystal's structure and ground state.", "A real form can lie above another if it is made at high pressure or temperature. DFT can also misrank two forms, as r²SCAN puts rutile above anatase, and hcp Co above bcc.", "The gap in r²SCAN is typically 20 to 30% too narrow, by our tests."], "caution": "The crystal's structure or ground state is in some doubt; see the notes after the results.", "values": {"net_doping_per_cm3": [1e+18, 1e+19, 1e+20, 1e+21], "seebeck_coefficient_microvolt_per_K": {"300 K": [-583, -385, -194, -55], "600 K": [-666, -468, -272, -101], "900 K": [-714, -515, -318, -135]}, "seebeck_coefficient_with_scattering_by_density_of_states_microvolt_per_K": {"300 K": [-543, -346, -161, -33], "600 K": [-624, -426, -231, -65], "900 K": [-668, -469, -273, -89]}, "seebeck_coefficient_by_axis_microvolt_per_K": {"a": {"300 K": [-580, -382, -191, -55], "600 K": [-664, -466, -270, -101], "900 K": [-712, -514, -317, -133]}, "c": {"300 K": [-594, -396, -203, -56], "600 K": [-673, -475, -278, -103], "900 K": [-720, -522, -324, -139]}}, "conductivity_over_relaxation_time_1e18_per_ohm_m_s": {"300 K": [0.015, 0.15, 1.5, 15], "600 K": [0.015, 0.15, 1.5, 15], "900 K": [0.014, 0.14, 1.4, 13]}, "conductivity_over_relaxation_time_by_axis_1e18_per_ohm_m_s": {"a": {"300 K": [0.018, 0.18, 1.8, 17], "600 K": [0.017, 0.17, 1.7, 17], "900 K": [0.017, 0.17, 1.6, 15]}, "c": {"300 K": [0.0096, 0.096, 1.0, 11], "600 K": [0.01, 0.1, 1.0, 11], "900 K": [0.01, 0.1, 1.0, 9.8]}}, "fermi_level_above_the_conduction_band_bottom_eV": {"300 K": [-0.11, -0.05, 0.02, 0.18], "600 K": [-0.27, -0.16, -0.03, 0.17], "900 K": [-0.46, -0.28, -0.1, 0.15]}, "conductivity_mass_in_electron_masses": {"300 K": [1.9, 1.9, 1.8, 1.9], "600 K": [1.9, 1.9, 1.9, 1.9], "900 K": [2.0, 2.0, 2.0, 2.1]}, "seebeck_mass_in_electron_masses": {"300 K": [2.0, 2.0, 2.0, 1.9], "600 K": [1.9, 1.9, 1.9, 1.8], "900 K": [1.8, 1.8, 1.8, 1.7]}, "highest_power_factor_over_relaxation_time_1e10_W_per_m_K2_s": {"300 K": 6.2, "600 K": 16, "900 K": 25}, "doping_at_that_power_factor_per_cm3": {"300 K": 2e+20, "600 K": 5e+20, "900 K": 7e+20}, "seebeck_coefficient_at_that_power_factor_microvolt_per_K": {"300 K": -142, "600 K": -141, "900 K": -160}, "gap_of_these_bands_eV": 2.62}, "structure": {"origin_choice": 2, "cell": {"a": 6.708, "c": 4.841}, "sites": [["Li", "2a", 0.75, 0.25, 0.75], ["Li", "4d", 0.25, 0.25, 0.1696], ["Li", "8f", 0.0136, 0.9864, 0.25], ["V", "2b", 0.75, 0.25, 0.25], ["N", "8g", 0.25, 0.5251, 0.9623]], "relaxed_in": "r²SCAN", "starting_structure": "a measured one from the Crystallography Open Database"}, "ground_state": {"method": "r²SCAN", "program": "dft", "energy_above_hull_meV_per_atom": 8, "magnetic_order": "none"}, "notes_on_the_results": {"notes": ["The bands have a gap of 2.62 eV, against a gap of 2.62 eV without spin–orbit coupling.", "Within 0.3 eV of their bottom, the conduction bands have minima at Γ (one valley).", "The remaining notes are on the crystal's structure and ground state.", "The crystal lies 8 meV per atom above another structure of this formula, in space group Pa-3."]}, "run_times": {"this_property": ["r²SCAN+SOC single point with band energies, 2 runs (24 atoms, 48 k-points): 9 s (bands at 27 k-points) and 16 s (bands at 52 k-points) on 16 vCPUs (AMD EPYC).", "BoltzTraP2, band interpolation and Boltzmann transport (24 atoms, 12 bands, 55 irreducible k-points): 4 s on 4 vCPUs (AMD EPYC).", "BoltzTraP2, band interpolation and search for valleys (24 atoms, 12 bands, 55 irreducible k-points): 2 s on 4 vCPUs (AMD EPYC).", "Together these used 7.1 vCPU-minutes."]}}